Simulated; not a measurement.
{"material": "HfO2 with Mg on 6.25% of the cation sites and compensating vacancies on 3.12% of the O sites, as a (111) film at 0% biaxial strain", "series": ["HfO2 with n Mg on cation sites and n anion vacancies, in a cell of 32 formula units, as a (111) film at 0% strain: the number n changes", "Fluorite oxides with 2 Mg on cation sites and 2 anion vacancies, in a cell of 32 formula units, as a (111) film at 0% strain: the host changes", "HfO2 with 2 X on cation sites and 2 anion vacancies, in a cell of 32 formula units, as a (111) film at 0% strain: the element X changes", "HfO2 with 2 Mg on cation sites and 2 anion vacancies, in a cell of 32 formula units, as a (111) film: the strain changes"], "method": "Plane-wave PAW DFT in our DFT code, with static nuclei, in a neutral periodic cell of 32 formula units, Hf30Mg2O62. Structures were searched with the learned potential PET-MAD, which also proposed the steps, and relaxed on r²SCAN+rVV10's forces at the k-point (¼, ¼, ¼). Values in r²SCAN, PBEsol and LDA are each relaxed again in that functional, on its own lattice, and HSE06's are single points on the r²SCAN+rVV10 structures. Energies, gaps and charges are taken on four k-points that include Γ, after a search for lower electronic states, which also tries spin in the main method, and in the others if the gap is narrow. A gap is between the last filled and the first empty level there, a defect's included. The smooth cutoff is centred at 570 eV, or 510 eV in HSE06. The film is a bulk cell with no surfaces, whose plane is held at this strain from the same composition's stress-free polar phase (positive is tensile). It can stretch and shear out of that plane. The polar phase's long axis is a, its polar and spacer layers alternate along b, and its polar axis is c. Space groups are those of the pure oxides. The starting state was tested for a plateau by relaxing its atoms further, towards 0.001 eV/Å, and then its cell if they moved, and any fall of over 0.5 meV per formula unit was kept. The reversed states and any minimum on a route weren't tested so. The cations are in one fixed quasi-random arrangement. VASP 6.6.1 repeated the r²SCAN+rVV10 points at (¼, ¼, ¼) and 600 eV. Coordinations are Hoppe's effective ones, with their weighted bond lengths. The dopants' and vacancies' sites aren't searched again in the reversed state, so it can differ in energy. Uniform reversal is a climbing elastic band on which the rows of anions along c are held in step, as is the ions' net shift along a and b. The atoms are otherwise free. A barrier is its top over the starting state. That top wasn't tested for a second unstable direction, so a lower way may lie beside it. The polarisation is half the charge that a reversal moves along c, by Berry phases. Those phases, and the images' and the reversed state's energies, are at (¼, ¼, ¼). The steepest slope is the field along c at which the band's own path would run downhill throughout. Nothing is relaxed in a field, so it only estimates the intrinsic coercive field. Real films switch by nuclei and moving walls, at lower fields. The free path holds no atoms, and its barrier depends on the cell's size. It was searched with PET-MAD, on which its way between the saddles rests. The other methods have only the saddle that is highest in the main one.", "known_errors": ["The checks against measurements give mean differences, for r²SCAN+rVV10 unless another method is named. Our marks were set beforehand. A value's is in brackets, and changes between compositions or stresses have to be within 50% of their size, with 80% going the right way.", "The polarisation by the tetragonal route, against spontaneous ones inferred from Y-doped HfO2 films: 12% off on 3 values (mark 20%). This met our marks.", "That polarisation, against √3 times the remanent one of (111) HfO2 films with Ce, Y or Zr: 2.1 times as large on 5 values (mark 20%); the changes are 46% off; 2 of 2 go the right way. This missed our marks. A remanent value counts only the part of a film that is polar and switches.", "The steepest slope of a uniform reversal's energy against its polarisation, on the route where it's least, against the coercive fields along c of (111) HfO2 films with Ce, Y or Zr: 7.7 times as large on 5 values (mark 50%). This missed our marks. Films switch by nuclei and moving walls.", "Barriers have no measured values. Other dopants weren't checked, nor the effects of vacancies or strain.", "VASP's r²SCAN+rVV10 differs by 4% on 22 barriers (of 74 meV per formula unit on average).", "In undoped crystals, on 24 barriers (of 106 meV per formula unit on average), the differences from the RPA are 5% for r²SCAN+rVV10, 7% for r²SCAN, 5% for PBEsol, 9% for LDA and 12% for HSE06.", "The free path is searched twice, the second time harder, and the lower sound one is kept. ", "Our DFT code warns that the Berry phases' mesh is coarse, but 2×2×4 k-points changed 15 polarisations by 0.3% at most.", "Another quasi-random arrangement of the dopants changed 48 uniform barriers by 11% on average, and 37 meV per formula unit at most."], "doubts": ["Some of these results are doubtful; see the notes after them."], "starting_state": {"r²SCAN+rVV10": {"a_b_c_A": [5.214, 5.028, 5.047], "angles_deg": [90.1, 90.0, 89.8], "volume_per_cation_site_A3": 33.08, "by_element": {"Mg": {"coordination": 5.2, "bond_A": 2.076, "bader_charge_e": 1.77}, "Hf": {"coordination": 6.6, "bond_A": 2.125, "bader_charge_e": 2.73}, "O": {"coordination": 3.4, "bond_A": 2.122, "bader_charge_e": -1.38}}, "mean_anion_shifts_from_fluorite_A": {"tetragonal_along_a": 0.317, "polar_along_c": 0.249, "antipolar_along_c": 0.258}, "mean_stress_in_the_plane_GPa": 0.1}, "gap_eV": {"r²SCAN+rVV10": 4.31, "HSE06": 5.45}}, "uniform_reversal": {"by the tetragonal structure": {"motion": "The threefold oxygens go back through their fluorite sites, and the same layers end polar.", "barrier_meV_per_formula_unit": {"r²SCAN+rVV10": 47.3, "r²SCAN": 47.0, "PBEsol": 44.4, "LDA": 42.7, "HSE06": 45.3, "r²SCAN+rVV10 in VASP": 48.9}, "polarisation_uC_per_cm2": {"r²SCAN+rVV10": 46.4, "r²SCAN": 45.2, "PBEsol": 46.9, "LDA": 48.8}, "steepest_slope_as_a_field_there_and_back_MV_per_cm": {"r²SCAN+rVV10": [14.7, 12.8], "r²SCAN": [14.5, 12.5], "PBEsol": [14.3, 12.0], "LDA": [13.5, 11.8]}, "reversed_state's_energy_meV_per_formula_unit": {"r²SCAN+rVV10": 3.4, "r²SCAN": 2.7, "PBEsol": 2.7, "LDA": 3.7}, "r²SCAN+rVV10": {"tetragonal_minimum": "a distorted one, in which only 49% of the Hf and Zr that could have eight bonds keep them", "polarisation_normal_to_the_film_uC_per_cm2": 27.1, "anions'_mean_travel_against_the_cations_A": 0.505, "effective_charge_of_an_anion_over_that_travel_e": -1.96, "images": {"charge_switched_uC_per_cm2": [0.0, 6.7, 14.8, 25.0, 33.2, 40.8, 46.6, 51.6, 58.7, 66.6, 78.0, 86.7, 92.8], "energy_meV_per_formula_unit": [0.0, 11.4, 35.2, 47.3, 41.6, 29.6, 21.5, 29.4, 40.2, 45.1, 35.0, 13.3, 3.4], "largest_force_left_eV_per_A": 0.04}}, "top": {"r²SCAN+rVV10": {"a_b_c_A": [5.169, 5.058, 5.044], "angles_deg": [89.8, 90.6, 90.0], "volume_per_cation_site_A3": 32.97, "by_element": {"Mg": {"coordination": 5.0, "bond_A": 2.08, "bader_charge_e": 1.77}, "Hf": {"coordination": 6.4, "bond_A": 2.121, "bader_charge_e": 2.73}, "O": {"coordination": 3.3, "bond_A": 2.119, "bader_charge_e": -1.38}}, "mean_anion_shifts_from_fluorite_A": {"tetragonal_along_a": 0.264, "polar_along_c": 0.105, "antipolar_along_c": 0.087}, "mean_stress_in_the_plane_GPa": -0.8}, "gap_eV": {"r²SCAN+rVV10": 4.73, "HSE06": 5.86}}}, "with the layers changing roles": {"motion": "The spacer layers turn polar as the polar ones turn into spacers. Halfway is the Pbcn structure, or the tetragonal one where the antipolar shift vanishes.", "barrier_meV_per_formula_unit": {"r²SCAN+rVV10": 93.5, "PBEsol": 88.7, "HSE06": 69.6, "r²SCAN+rVV10 in VASP": 101.6}, "another_way": "In r²SCAN+rVV10 this band keeps an antipolar shift halfway, as the Pbcn structure does. A second band to the same state, begun by the tetragonal structure, has a barrier of 67.6 meV per formula unit. So this route's other values aren't for the lowest way to that state.", "polarisation_uC_per_cm2": {"r²SCAN+rVV10": 46.5, "r²SCAN": 44.9, "PBEsol": 46.6, "LDA": 48.7}, "steepest_slope_as_a_field_there_and_back_MV_per_cm": {"PBEsol": [14.4, 10.2]}, "reversed_state's_energy_meV_per_formula_unit": {"r²SCAN+rVV10": 37.5, "r²SCAN": 36.4, "PBEsol": 37.4, "LDA": 41.2}, "no_field": "In r²SCAN+rVV10, r²SCAN and LDA the band takes another way, or is too irregular for one.", "antipolar_shift_near_halfway_A": {"r²SCAN+rVV10": 0.21, "r²SCAN": -0.04, "PBEsol": 0.22, "LDA": -0.01}, "r²SCAN+rVV10": {"polarisation_normal_to_the_film_uC_per_cm2": 27.1, "anions'_mean_travel_against_the_cations_A": 0.507, "effective_charge_of_an_anion_over_that_travel_e": -1.96, "images": {"charge_switched_uC_per_cm2": [0.0, 7.5, 15.7, 24.0, 32.2, 39.8, 47.0, 46.8, 43.4, 60.6, 77.6, 86.2, 93.0], "energy_meV_per_formula_unit": [0.0, 12.1, 38.2, 61.1, 78.1, 88.7, 93.7, 93.6, 90.8, 77.7, 61.4, 46.5, 37.5], "largest_force_left_eV_per_A": 0.06}}, "top": {"r²SCAN+rVV10": {"a_b_c_A": [5.374, 5.008, 5.109], "angles_deg": [89.6, 87.6, 88.2], "volume_per_cation_site_A3": 34.33, "by_element": {"Mg": {"coordination": 4.5, "bond_A": 2.043, "bader_charge_e": 1.77}, "Hf": {"coordination": 5.8, "bond_A": 2.094, "bader_charge_e": 2.72}, "O": {"coordination": 3.0, "bond_A": 2.095, "bader_charge_e": -1.38}}, "mean_anion_shifts_from_fluorite_A": {"tetragonal_along_a": 0.377, "polar_along_c": -0.007, "antipolar_along_c": 0.213}, "mean_stress_in_the_plane_GPa": 0.6}, "gap_eV": {"r²SCAN+rVV10": 4.3, "HSE06": 5.42}}}, "across the cation planes": {"motion": "The threefold oxygens go on through a plane of cations, by the Pbcm structure. That moves charge the opposite way to the other two routes.", "barrier_meV_per_formula_unit": {"r²SCAN+rVV10": 172.3, "r²SCAN": 180.9, "PBEsol": 169.4, "LDA": 169.7, "HSE06": 192.6, "r²SCAN+rVV10 in VASP": 176.8}, "polarisation_uC_per_cm2": {"r²SCAN+rVV10": 69.3, "r²SCAN": 69.9, "PBEsol": 68.9, "LDA": 69.1}, "steepest_slope_as_a_field_there_and_back_MV_per_cm": {"r²SCAN+rVV10": [21.8, 17.7], "r²SCAN": [22.5, 18.3], "PBEsol": [21.4, 18.0], "LDA": [22.2, 18.4]}, "reversed_state's_energy_meV_per_formula_unit": {"r²SCAN+rVV10": 18.9, "r²SCAN": 18.8, "PBEsol": 17.6, "LDA": 19.0}, "r²SCAN+rVV10": {"polarisation_normal_to_the_film_uC_per_cm2": 40.4, "anions'_mean_travel_against_the_cations_A": 0.735, "effective_charge_of_an_anion_over_that_travel_e": -2.01, "images": {"charge_switched_uC_per_cm2": [0.0, 7.3, 17.2, 30.4, 47.1, 67.0, 87.5, 105.7, 119.7, 130.8, 138.7], "energy_meV_per_formula_unit": [0.0, 12.9, 56.2, 107.6, 154.3, 172.2, 156.8, 114.6, 64.8, 30.1, 18.9], "largest_force_left_eV_per_A": 0.04}}, "top": {"r²SCAN+rVV10": {"a_b_c_A": [5.234, 4.985, 5.017], "angles_deg": [90.9, 90.1, 90.1], "volume_per_cation_site_A3": 32.72, "by_element": {"Mg": {"coordination": 5.3, "bond_A": 2.081, "bader_charge_e": 1.77}, "Hf": {"coordination": 6.1, "bond_A": 2.113, "bader_charge_e": 2.71}, "O": {"coordination": 3.1, "bond_A": 2.103, "bader_charge_e": -1.37}}, "mean_anion_shifts_from_fluorite_A": {"tetragonal_along_a": 0.324, "polar_along_c": 0.594, "antipolar_along_c": 0.594}, "mean_stress_in_the_plane_GPa": 2.0}, "gap_eV": {"r²SCAN+rVV10": 3.94, "HSE06": 5.0}}}}, "easiest_uniform_route": {"r²SCAN+rVV10": "by the tetragonal structure", "PBEsol": "by the tetragonal structure", "HSE06": "by the tetragonal structure", "r²SCAN+rVV10 in VASP": "by the tetragonal structure", "note": "r²SCAN+rVV10 counts the second band with the layers changing roles. The other methods have only the first bands."}, "lowest_free_path_found": {"search": "PET-MAD relaxed 14 paths, towards 3 reversed states. The one that was kept, by its r²SCAN+rVV10 top, began as the route by the tetragonal structure, taken as a moving front. It has 2 high summits in PET-MAD, of which r²SCAN+rVV10 refined 1. No path began from the second, lower band with the layers changing roles, which might have led to a lower one.", "barrier_meV_per_formula_unit": {"r²SCAN+rVV10": 38.7, "r²SCAN": 39.5, "PBEsol": 36.2, "LDA": 33.8, "HSE06": 36.6, "r²SCAN+rVV10 in VASP": 40.2}, "r²SCAN+rVV10": {"barrier_eV_per_cell": 1.24, "barrier_over_the_lowest_uniform_one": 0.82, "rows_of_oxygen_at_the_top": {"under a fifth of the way": 1, "on their way": 7, "over four fifths of the way": 0}}, "top": {"r²SCAN+rVV10": {"a_b_c_A": [5.172, 5.057, 5.048], "angles_deg": [89.7, 90.5, 90.0], "volume_per_cation_site_A3": 33.01, "by_element": {"Mg": {"coordination": 5.2, "bond_A": 2.099, "bader_charge_e": 1.77}, "Hf": {"coordination": 6.5, "bond_A": 2.125, "bader_charge_e": 2.73}, "O": {"coordination": 3.3, "bond_A": 2.125, "bader_charge_e": -1.38}}, "mean_anion_shifts_from_fluorite_A": {"tetragonal_along_a": 0.268, "polar_along_c": 0.103, "antipolar_along_c": 0.086}, "mean_stress_in_the_plane_GPa": 0.3}, "gap_eV": {"r²SCAN+rVV10": 4.81, "HSE06": 5.94}}}, "changes": {"from": "HfO2 with Mg on 6.25% of the cation sites and compensating vacancies on 3.12% of the O sites, stress-free", "the barrier to uniform reversal by the tetragonal structure, in meV per formula unit": {"r²SCAN+rVV10": -0.4, "r²SCAN": -0.5, "PBEsol": -0.5, "LDA": 0.1, "HSE06": 0.5, "methods_agree_on_the_sign": "too close to tell"}, "the barrier to uniform reversal with the layers changing roles, in meV per formula unit": {"r²SCAN+rVV10": -24.3, "PBEsol": -24.1, "HSE06": -8.4, "methods_agree_on_the_sign": "yes among these, but there is no value in r²SCAN and LDA", "note": "The other case's record lists a doubt on this."}, "the barrier to uniform reversal across the cation planes, in meV per formula unit": {"r²SCAN+rVV10": 4.1, "r²SCAN": 3.8, "PBEsol": 4.1, "LDA": 5.0, "HSE06": 1.3, "methods_agree_on_the_sign": "too close to tell"}, "the barrier on the lowest free path found, in meV per formula unit": {"r²SCAN+rVV10": 0.5, "r²SCAN": 0.2, "PBEsol": 0.5, "LDA": 1.0, "HSE06": 0.3, "methods_agree_on_the_sign": "too close to tell"}, "the polarisation that reverses by the tetragonal structure, in μC/cm²": {"r²SCAN+rVV10": 0.0, "r²SCAN": -0.1, "PBEsol": -0.1, "LDA": -0.1, "methods_agree_on_the_sign": "too close to tell"}, "the polarisation that reverses across the cation planes, in μC/cm²": {"r²SCAN+rVV10": -0.1, "r²SCAN": 0.0, "PBEsol": 0.0, "LDA": 0.0, "methods_agree_on_the_sign": "too close to tell"}}, "r²SCAN+rVV10_structure_at_the_top_by_the_tetragonal_structure": {"cell_A": [[10.337, 0.069, -0.03], [-0.07, 10.116, -0.03], [-0.07, 0.069, 10.088]], "fractional_positions": {"Mg": "0.0244 0.0390 0.9971; 0.2334 0.4928 0.2753", "Hf": "0.0043 0.0097 0.5031; 0.9984 0.2448 0.2520; 0.9865 0.2462 0.7573; 0.0183 0.5143 0.0063; 0.0049 0.4938 0.5062; 0.9833 0.7320 0.2666; 0.0026 0.7412 0.7381; 0.2591 0.0126 0.2657; 0.2472 0.0038 0.7609; 0.2629 0.2525 0.0142; 0.2575 0.2494 0.5200; 0.2415 0.5066 0.7557; 0.2575 0.7481 0.9961; 0.2488 0.7502 0.4939; 0.5032 0.0005 0.0169; 0.5092 0.0093 0.5070; 0.4885 0.2641 0.2723; 0.4987 0.2511 0.7641; 0.4967 0.4992 0.0232; 0.5094 0.5143 0.5103; 0.4813 0.7418 0.2589; 0.4934 0.7402 0.7562; 0.7608 0.9936 0.2501; 0.7361 0.0066 0.7584; 0.7565 0.2329 0.0107; 0.7544 0.2457 0.5022; 0.7529 0.4847 0.2558; 0.7487 0.5010 0.7680; 0.7392 0.7338 0.0255; 0.7510 0.7545 0.5137", "O": "0.1531 0.1224 0.1326; 0.1102 0.1217 0.3785; 0.1399 0.1254 0.6310; 0.1182 0.1622 0.8773; 0.0857 0.3979 0.1598; 0.1506 0.3755 0.4189; 0.0848 0.3935 0.6686; 0.1794 0.4128 0.9276; 0.1138 0.6838 0.1161; 0.0995 0.6170 0.3779; 0.1430 0.6314 0.6216; 0.1128 0.6352 0.8678; 0.1464 0.8673 0.3545; 0.0972 0.8791 0.6263; 0.1332 0.8927 0.8994; 0.4074 0.1216 0.1502; 0.3578 0.1244 0.3974; 0.3978 0.1092 0.6485; 0.3536 0.1063 0.9013; 0.3453 0.3701 0.1673; 0.4092 0.3628 0.4297; 0.3307 0.3458 0.6815; 0.4219 0.3471 0.9228; 0.3828 0.6303 0.1260; 0.3543 0.6211 0.3836; 0.3908 0.6104 0.6385; 0.3603 0.6143 0.8822; 0.3325 0.8781 0.1348; 0.4006 0.8781 0.3901; 0.3377 0.8553 0.6476; 0.4103 0.8629 0.8935; 0.6534 0.1136 0.1350; 0.6047 0.1466 0.3941; 0.6424 0.1423 0.6407; 0.6040 0.1229 0.8898; 0.5992 0.3736 0.1497; 0.6525 0.3980 0.4058; 0.5835 0.4001 0.6625; 0.6659 0.3752 0.8995; 0.6319 0.6180 0.1549; 0.5979 0.6605 0.4052; 0.6482 0.6383 0.6499; 0.6042 0.6254 0.9002; 0.5977 0.8675 0.1484; 0.6647 0.9062 0.4078; 0.5919 0.8873 0.6504; 0.6784 0.8830 0.9061; 0.9049 0.1087 0.1348; 0.8570 0.1186 0.3815; 0.8897 0.1178 0.6284; 0.8610 0.1140 0.8811; 0.8400 0.3431 0.1542; 0.8999 0.3646 0.3936; 0.8345 0.3651 0.6477; 0.9134 0.3806 0.8961; 0.8805 0.5989 0.1351; 0.8464 0.6219 0.3824; 0.8950 0.6167 0.6291; 0.8620 0.6528 0.8834; 0.8598 0.8536 0.1428; 0.9044 0.8619 0.4077; 0.8465 0.8624 0.6767"}}, "notes_on_the_results": {"doubts": ["In r²SCAN the band with the layers changing roles settled on another way than in r²SCAN+rVV10, so its top (67.2 meV per formula unit) isn't counted as this route's barrier.", "In LDA the band with the layers changing roles settled on another way than in r²SCAN+rVV10, so its top (63.2 meV per formula unit) isn't counted as this route's barrier.", "In r²SCAN+rVV10 the band with the layers changing roles turns sharply at its highest image, which thus wasn't climbing when the band ended. So that barrier is only that image's height, and may be no saddle's."]}, "run_times": ["tighter r²SCAN+rVV10 relaxations of the phases in our DFT code, 6 runs (94 atoms): 53 to 103 s each on 8 vCPUs (AMD EPYC, AMD EPYC 9755).", "one route's r²SCAN+rVV10 relaxations and elastic bands in our DFT code, with starts and steps from PET-MAD, 5 runs (94 atoms): 686 to 1,243 s each on 8 vCPUs (AMD EPYC 9755).", "a search for paths with PET-MAD, and its r²SCAN+rVV10 saddles in our DFT code, 2 runs (94 atoms): 1,575 to 1,587 s each on 16 vCPUs (AMD EPYC 9755, Intel Xeon 6975P-C).", "r²SCAN+rVV10 single points in our DFT code, with a search for lower electronic states and Bader charges (94 atoms): 2,209 s on 8 vCPUs (AMD EPYC 9755).", "the phases, bands and saddle relaxed again in r²SCAN, in our DFT code, with steps from PET-MAD (94 atoms): 3,893 s on 8 vCPUs (AMD EPYC 9755).", "tighter r²SCAN relaxations of the phases in our DFT code (94 atoms): 407 s on 8 vCPUs (AMD EPYC 9755).", "r²SCAN single points in our DFT code, with a search for lower electronic states (94 atoms): 1,293 s on 8 vCPUs (AMD EPYC 9755).", "the phases, bands and saddle relaxed again in PBEsol, in our DFT code, with steps from PET-MAD (94 atoms): 2,651 s on 8 vCPUs (AMD EPYC 9755).", "tighter PBEsol relaxations of the phases in our DFT code (94 atoms): 252 s on 8 vCPUs (AMD EPYC 9755).", "PBEsol single points in our DFT code, with a search for lower electronic states (94 atoms): 263 s on 8 vCPUs (AMD EPYC 9755).", "the phases, bands and saddle relaxed again in LDA, in our DFT code, with steps from PET-MAD (94 atoms): 3,829 s on 8 vCPUs (AMD EPYC 9755).", "tighter LDA relaxations of the phases in our DFT code (94 atoms): 267 s on 8 vCPUs (AMD EPYC 9755).", "LDA single points in our DFT code, with a search for lower electronic states (94 atoms): 280 s on 8 vCPUs (AMD EPYC 9755).", "HSE06 single points in our DFT code, with a search for lower electronic states (94 atoms): 76 s on one H100.", "r²SCAN+rVV10 single points in our DFT code, with a search for lower electronic states and Berry phases (94 atoms): 2,691 s on 8 vCPUs (AMD EPYC 9755).", "r²SCAN single points in our DFT code, with a search for lower electronic states and Berry phases (94 atoms): 2,733 s on 8 vCPUs (AMD EPYC 9755).", "PBEsol single points in our DFT code, with a search for lower electronic states and Berry phases (94 atoms): 776 s on 8 vCPUs (AMD EPYC 9755).", "LDA single points in our DFT code, with a search for lower electronic states and Berry phases (94 atoms): 879 s on 8 vCPUs (AMD EPYC 9755).", "r²SCAN+rVV10 single points in our DFT code, with a search for lower electronic states (94 atoms): 308 s on 8 vCPUs (AMD EPYC 9755)."]}